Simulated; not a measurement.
{"formula": "ScZr3Pd12", "space_group": "P4/mmm", "property": "Bader charges", "method": {"name": "r²SCAN, with Bader's analysis of the density", "program": "our DFT code", "known_error": "In our tests on over 100 crystals, our DFT code's and VASP's mean charges of an element differed by 0.01 e in the median, and by about 0.3 e at most, in perchlorates, where our DFT code's match a calculation with all the electrons."}, "notes": ["A Bader charge is not an oxidation state: in a salt it's usually smaller, and in an alloy it also counts how the atoms share the space.", "Our own script averages the atoms' charges, and gives any maximum of the density on a bond between two like atoms of a non-metal or metalloid to those atoms.", "Electrons between the atoms, as in an electride, count as an atom's unless the density has a maximum there."], "values": {"mean_charges_e": {"Sc": 1.66, "Zr": 1.81, "Pd": -0.59}, "mean_basin_volumes_Å3": {"Sc": 10.0, "Zr": 12.4, "Pd": 17.2}}, "structure": {"cell": {"a": 3.99, "c": 15.966}, "sites": [["Sc", "1a", 0, 0, 0], ["Zr", "1b", 0, 0, 0.5], ["Zr", "2g", 0, 0, 0.2464], ["Pd", "1c", 0.5, 0.5, 0], ["Pd", "1d", 0.5, 0.5, 0.5], ["Pd", "2h", 0.5, 0.5, 0.2508], ["Pd", "4i", 0, 0.5, 0.1255], ["Pd", "4i", 0, 0.5, 0.3752]], "relaxed_in": "r²SCAN", "starting_structure": "a calculated one from the Alexandria database"}, "ground_state": {"method": "r²SCAN", "program": "our DFT code", "energy_above_hull_meV_per_atom": 0, "magnetic_order": "none"}, "run_times": {"this_property": ["Our DFT code, r²SCAN single point with Bader charges (16 atoms, 864 k-points): 26 s on 16 vCPUs (Intel Xeon)."]}}